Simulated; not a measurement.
{"material": "amorphous Hf₀.₈Ga₀.₂O₁.₉ on GaN", "family": "amorphous insulators on GaN and silicon carbide", "design": {"channel": "GaN", "host": "Hf", "guest": "Ga", "share": 0.2, "nitrogen": 0}, "what": "one periodic stack of amorphous Hf₀.₈Ga₀.₂O₁.₉ and GaN(0001), with two interfaces", "formula": "Ga128Hf32H18N120O85", "method": "Quenched from the melt with the learned potential PET-MAD, and partly relaxed in r²SCAN with the channel's inner planes held. The barriers use this stack's line-up, HSE06 edges for the channel, and dielectric-dependent PBE0 edges for the vibrating glass. The channel is two mirrored halves, whose backs are capped with hydrogen and face each other across a gap.", "check_against_measurements": {"summary": "Barriers for holes were compared with 18 photoemission values from three groups, mostly of simple oxides on GaN. A change of insulator within one group's values was 0.63 eV off, against 1.03 eV for predicting no change, but among the metal oxides alone it was hardly better than predicting no change. Barriers for electrons failed the same check (1.6 eV off, no better than no change), and oxynitrides, the interface's own dipole and the other properties are unchecked.", "properties": {"barrier for holes": {"bar": "missed, with an error in a change of 0.63 eV, where 0.5 was allowed and predicting no change gives 1.03", "least_change_taken_as_resolved": "0.65 eV"}}, "failed": {"barrier for electrons": "an error in a change of 1.63 eV, against a bar of 0.50 and 1.60 for predicting no change"}}, "known_limit": "Against 12 measured cases on GaN and SiC, ten of this method's conduction edges were within about 0.8 eV, as often high as low. MgO's was about 3 eV too low, and that of an oxide of Al and Ti 1.5 eV too high. So a change in the barrier for electrons between insulators was no better than predicting none.", "caveats": ["By our own rule, a cell is partly crystallised if its cations' strongest Bragg peak is over half a perfect crystal's. Glassy ones have 0.15 to 0.4 of it, and some lie between.", "The hybrid's gaps of these glasses can miss those of real films by about 2 eV either way. Silica's is 9.9 eV against a measured 8.9 (Afanas'ev and Stesmans, 2000), and MgO's barriers on GaN are 2.3 eV for holes and 0.1 for electrons, against a measured 1.2 and 2.8 (Supardan and colleagues, 2019)."], "against_photoemission": "This very pair wasn't compared. In the check's HfO₂ on GaN, the barrier for holes is 0.31 eV above the median of 2 series of measurements (whose values span 1.3 eV). This design may miss by another amount.", "quench_ps": 14.1, "partly_crystallised": false, "strongest_bragg_peak_of_the_cations": 0.18, "barriers_ev": {"electrons": 2.01, "holes": 0.556}, "r2scan_gap_at_one_k_point_ev": 2.016, "largest_force_left_ev_angstrom": 0.127, "structure_from_learned_potential": {"lattice_angstrom": [[9.567, 5.524, 0.0], [-9.567, 5.524, 0.0], [0.0, 0.0, 46.368]], "sites_fractional": [["Ga", 0.9965, 0.4972, 0.6044], ["Ga", 0.1573, 0.8314, 0.6046], ["Ga", 0.9993, 0.0038, 0.6057], ["Ga", 0.1646, 0.3356, 0.6038], ["Ga", 0.336, 0.6675, 0.6037], ["Ga", 0.3324, 0.1639, 0.6066], ["Ga", 0.4992, 0.496, 0.6042], ["Ga", 0.6638, 0.8318, 0.6051], ["Ga", 0.494, 0.9963, 0.6066], ["Ga", 0.6661, 0.3345, 0.6059], ["Ga", 0.8296, 0.6651, 0.6057], ["Ga", 0.8261, 0.1648, 0.6023], ["N", 0.1654, 0.6664, 0.5921], ["N", 0.3289, 0.9963, 0.5921], ["N", 0.1666, 0.1679, 0.5917], ["N", 0.3334, 0.4993, 0.5905], ["N", 0.4997, 0.8352, 0.591], ["N", 0.4977, 0.3291, 0.5915], ["N", 0.6649, 0.6667, 0.5911], ["N", 0.831, 0.9981, 0.5915], ["N", 0.6564, 0.1644, 0.5908], ["N", 0.833, 0.5014, 0.591], ["N", 0.9935, 0.8343, 0.5912], ["N", 0.9963, 0.3308, 0.5902], ["Ga", 0.1665, 0.6667, 0.5493], ["Ga", 0.3334, 0.9999, 0.5497], ["Ga", 0.167, 0.1666, 0.5495], ["Ga", 0.3337, 0.4998, 0.5487], ["Ga", 0.5004, 0.8343, 0.549], ["Ga", 0.4997, 0.3323, 0.5495], ["Ga", 0.6668, 0.6669, 0.5492], ["Ga", 0.8333, 0.9992, 0.5492], ["Ga", 0.6642, 0.1664, 0.5491], ["Ga", 0.8331, 0.5002, 0.5492], ["Ga", 0.9987, 0.8333, 0.5492], ["Ga", 0.9999, 0.3332, 0.5485], ["N", 0.0, 0.5, 0.5353], ["N", 0.1667, 0.8333, 0.5353], ["N", 0.0, 0.0, 0.5353], ["N", 0.1667, 0.3333, 0.5353], ["N", 0.3333, 0.6667, 0.5353], ["N", 0.3333, 0.1667, 0.5353], ["N", 0.5, 0.5, 0.5353], ["N", 0.6667, 0.8333, 0.5353], ["N", 0.5, 0.0, 0.5353], ["N", 0.6667, 0.3333, 0.5353], ["N", 0.8333, 0.6667, 0.5353], ["N", 0.8333, 0.1667, 0.5353], ["Ga", 0.0, 0.5, 0.4931], ["Ga", 0.1667, 0.8333, 0.4931], ["Ga", 0.0, 0.0, 0.4931], ["Ga", 0.1667, 0.3333, 0.4931], ["Ga", 0.3333, 0.6667, 0.4931], ["Ga", 0.3333, 0.1667, 0.4931], ["Ga", 0.5, 0.5, 0.4931], ["Ga", 0.6667, 0.8333, 0.4931], ["Ga", 0.5, 0.0, 0.4931], ["Ga", 0.6667, 0.3333, 0.4931], ["Ga", 0.8333, 0.6667, 0.4931], ["Ga", 0.8333, 0.1667, 0.4931], ["N", 0.1667, 0.6667, 0.4793], ["N", 0.3333, 1.0, 0.4793], ["N", 0.1667, 0.1667, 0.4793], ["N", 0.3333, 0.5, 0.4793], ["N", 0.5, 0.8333, 0.4793], ["N", 0.5, 0.3333, 0.4793], ["N", 0.6667, 0.6667, 0.4793], ["N", 0.8333, 1.0, 0.4793], ["N", 0.6667, 0.1667, 0.4793], ["N", 0.8333, 0.5, 0.4793], ["N", 0.0, 0.8333, 0.4793], ["N", 1.0, 0.3333, 0.4793], ["Ga", 0.1667, 0.6667, 0.4371], ["Ga", 0.3333, 1.0, 0.4371], ["Ga", 0.1667, 0.1667, 0.4371], ["Ga", 0.3333, 0.5, 0.4371], ["Ga", 0.5, 0.8333, 0.4371], ["Ga", 0.5, 0.3333, 0.4371], ["Ga", 0.6667, 0.6667, 0.4371], ["Ga", 0.8333, 1.0, 0.4371], ["Ga", 0.6667, 0.1667, 0.4371], ["Ga", 0.8333, 0.5, 0.4371], ["Ga", 0.0, 0.8333, 0.4371], ["Ga", 1.0, 0.3333, 0.4371], ["N", 0.0, 0.5, 0.4233], ["N", 0.1667, 0.8333, 0.4233], ["N", 0.0, 0.0, 0.4233], ["N", 0.1667, 0.3333, 0.4233], ["N", 0.3333, 0.6667, 0.4233], ["N", 0.3333, 0.1667, 0.4233], ["N", 0.5, 0.5, 0.4233], ["N", 0.6667, 0.8333, 0.4233], ["N", 0.5, 0.0, 0.4233], ["N", 0.6667, 0.3333, 0.4233], ["N", 0.8333, 0.6667, 0.4233], ["N", 0.8333, 0.1667, 0.4233], ["Ga", 0.0, 0.5, 0.3811], ["Ga", 0.1667, 0.8333, 0.3811], ["Ga", 0.0, 0.0, 0.3811], ["Ga", 0.1667, 0.3333, 0.3811], ["Ga", 0.3333, 0.6667, 0.3811], ["Ga", 0.3333, 0.1667, 0.3811], ["Ga", 0.5, 0.5, 0.3811], ["Ga", 0.6667, 0.8333, 0.3811], ["Ga", 0.5, 0.0, 0.3811], ["Ga", 0.6667, 0.3333, 0.3811], ["Ga", 0.8333, 0.6667, 0.3811], ["Ga", 0.8333, 0.1667, 0.3811], ["N", 0.1667, 0.6667, 0.3673], ["N", 0.3333, 1.0, 0.3673], ["N", 0.1667, 0.1667, 0.3673], ["N", 0.3333, 0.5, 0.3673], ["N", 0.5, 0.8333, 0.3673], ["N", 0.5, 0.3333, 0.3673], ["N", 0.6667, 0.6667, 0.3673], ["N", 0.8333, 1.0, 0.3673], ["N", 0.6667, 0.1667, 0.3673], ["N", 0.8333, 0.5, 0.3673], ["N", 0.0, 0.8333, 0.3673], ["N", 1.0, 0.3333, 0.3673], ["H", 0.3333, 1.0, 0.3453], ["H", 0.1667, 0.1667, 0.3453], ["H", 0.3333, 0.5, 0.3453], ["H", 0.5, 0.8333, 0.3453], ["H", 0.6667, 0.6667, 0.3453], ["H", 0.6667, 0.1667, 0.3453], ["H", 0.8333, 0.5, 0.3453], ["H", 0.0, 0.8333, 0.3453], ["H", 1.0, 0.3333, 0.3453], ["Ga", 0.0038, 0.4981, 0.0011], ["Ga", 0.1724, 0.8381, 0.0022], ["Ga", 0.9986, 0.9981, 0.9987], ["Ga", 0.1657, 0.3297, 0.0009], ["Ga", 0.337, 0.6673, 0.0076], ["Ga", 0.3379, 0.1699, 0.0003], ["Ga", 0.5024, 0.4972, 0.0009], ["Ga", 0.6742, 0.8283, 0.9962], ["Ga", 0.5064, 0.0038, 0.9995], ["Ga", 0.6684, 0.3306, 0.0009], ["Ga", 0.8366, 0.6649, 0.0017], ["Ga", 0.8333, 0.1654, 0.0002], ["N", 0.1692, 0.668, 0.0147], ["N", 0.3389, 0.0029, 0.014], ["N", 0.1674, 0.1641, 0.0133], ["N", 0.3323, 0.4981, 0.0146], ["N", 0.507, 0.8338, 0.0119], ["N", 0.5025, 0.3317, 0.0149], ["N", 0.6685, 0.6636, 0.0139], ["N", 0.8319, 0.9969, 0.0133], ["N", 0.6691, 0.164, 0.0151], ["N", 0.8385, 0.499, 0.0141], ["N", 0.0038, 0.8354, 0.0141], ["N", 0.0011, 0.3326, 0.0142], ["Ga", 0.1653, 0.6667, 0.0573], ["Ga", 0.3348, 0.0013, 0.0561], ["Ga", 0.1664, 0.1654, 0.0558], ["Ga", 0.3331, 0.4979, 0.0571], ["Ga", 0.504, 0.8361, 0.056], ["Ga", 0.5004, 0.3327, 0.0564], ["Ga", 0.6669, 0.6668, 0.0559], ["Ga", 0.8331, 0.9994, 0.0553], ["Ga", 0.6674, 0.1666, 0.0563], ["Ga", 0.8335, 0.4996, 0.0562], ["Ga", 0.0002, 0.8344, 0.0562], ["Ga", 0.9996, 0.3327, 0.0563], ["N", 0.0, 0.5, 0.0698], ["N", 0.1667, 0.8333, 0.0698], ["N", 0.0, 0.0, 0.0698], ["N", 0.1667, 0.3333, 0.0698], ["N", 0.3333, 0.6667, 0.0698], ["N", 0.3333, 0.1667, 0.0698], ["N", 0.5, 0.5, 0.0698], ["N", 0.6667, 0.8333, 0.0698], ["N", 0.5, 0.0, 0.0698], ["N", 0.6667, 0.3333, 0.0698], ["N", 0.8333, 0.6667, 0.0698], ["N", 0.8333, 0.1667, 0.0698], ["Ga", 0.0, 0.5, 0.112], ["Ga", 0.1667, 0.8333, 0.112], ["Ga", 0.0, 0.0, 0.112], ["Ga", 0.1667, 0.3333, 0.112], ["Ga", 0.3333, 0.6667, 0.112], ["Ga", 0.3333, 0.1667, 0.112], ["Ga", 0.5, 0.5, 0.112], ["Ga", 0.6667, 0.8333, 0.112], ["Ga", 0.5, 0.0, 0.112], ["Ga", 0.6667, 0.3333, 0.112], ["Ga", 0.8333, 0.6667, 0.112], ["Ga", 0.8333, 0.1667, 0.112], ["N", 0.1667, 0.6667, 0.1258], ["N", 0.3333, 1.0, 0.1258], ["N", 0.1667, 0.1667, 0.1258], ["N", 0.3333, 0.5, 0.1258], ["N", 0.5, 0.8333, 0.1258], ["N", 0.5, 0.3333, 0.1258], ["N", 0.6667, 0.6667, 0.1258], ["N", 0.8333, 1.0, 0.1258], ["N", 0.6667, 0.1667, 0.1258], ["N", 0.8333, 0.5, 0.1258], ["N", 0.0, 0.8333, 0.1258], ["N", 1.0, 0.3333, 0.1258], ["Ga", 0.1667, 0.6667, 0.168], ["Ga", 0.3333, 1.0, 0.168], ["Ga", 0.1667, 0.1667, 0.168], ["Ga", 0.3333, 0.5, 0.168], ["Ga", 0.5, 0.8333, 0.168], ["Ga", 0.5, 0.3333, 0.168], ["Ga", 0.6667, 0.6667, 0.168], ["Ga", 0.8333, 1.0, 0.168], ["Ga", 0.6667, 0.1667, 0.168], ["Ga", 0.8333, 0.5, 0.168], ["Ga", 0.0, 0.8333, 0.168], ["Ga", 1.0, 0.3333, 0.168], ["N", 0.0, 0.5, 0.1818], ["N", 0.1667, 0.8333, 0.1818], ["N", 0.0, 0.0, 0.1818], ["N", 0.1667, 0.3333, 0.1818], ["N", 0.3333, 0.6667, 0.1818], ["N", 0.3333, 0.1667, 0.1818], ["N", 0.5, 0.5, 0.1818], ["N", 0.6667, 0.8333, 0.1818], ["N", 0.5, 0.0, 0.1818], ["N", 0.6667, 0.3333, 0.1818], ["N", 0.8333, 0.6667, 0.1818], ["N", 0.8333, 0.1667, 0.1818], ["Ga", 0.0, 0.5, 0.2241], ["Ga", 0.1667, 0.8333, 0.2241], ["Ga", 0.0, 0.0, 0.2241], ["Ga", 0.1667, 0.3333, 0.2241], ["Ga", 0.3333, 0.6667, 0.2241], ["Ga", 0.3333, 0.1667, 0.2241], ["Ga", 0.5, 0.5, 0.2241], ["Ga", 0.6667, 0.8333, 0.2241], ["Ga", 0.5, 0.0, 0.2241], ["Ga", 0.6667, 0.3333, 0.2241], ["Ga", 0.8333, 0.6667, 0.2241], ["Ga", 0.8333, 0.1667, 0.2241], ["N", 0.1667, 0.6667, 0.2379], ["N", 0.3333, 1.0, 0.2379], ["N", 0.1667, 0.1667, 0.2379], ["N", 0.3333, 0.5, 0.2379], ["N", 0.5, 0.8333, 0.2379], ["N", 0.5, 0.3333, 0.2379], ["N", 0.6667, 0.6667, 0.2379], ["N", 0.8333, 1.0, 0.2379], ["N", 0.6667, 0.1667, 0.2379], ["N", 0.8333, 0.5, 0.2379], ["N", 0.0, 0.8333, 0.2379], ["N", 1.0, 0.3333, 0.2379], ["H", 0.3333, 1.0, 0.2599], ["H", 0.1667, 0.1667, 0.2599], ["H", 0.3333, 0.5, 0.2599], ["H", 0.5, 0.8333, 0.2599], ["H", 0.6667, 0.6667, 0.2599], ["H", 0.6667, 0.1667, 0.2599], ["H", 0.8333, 0.5, 0.2599], ["H", 0.0, 0.8333, 0.2599], ["H", 1.0, 0.3333, 0.2599], ["Hf", 0.1816, 0.5166, 0.6685], ["O", 0.9715, 0.9886, 0.9594], ["Hf", 0.6602, 0.43, 0.8866], ["O", 0.4799, 0.54, 0.8608], ["Hf", 0.9594, 0.8397, 0.6713], ["O", 0.8734, 0.9231, 0.7033], ["O", 0.0125, 0.0239, 0.6467], ["Ga", 0.1833, 0.1885, 0.6584], ["O", 0.3293, 0.1603, 0.9592], ["O", 0.7053, 0.8243, 0.7658], ["O", 0.8286, 0.6712, 0.6459], ["O", 0.6439, 0.643, 0.688], ["Hf", 0.3376, 0.0076, 0.9381], ["Hf", 0.6859, 0.1933, 0.9337], ["Hf", 0.1074, 0.6342, 0.7755], ["Hf", 0.3689, 0.6308, 0.8857], ["Hf", 0.6779, 0.1752, 0.8306], ["O", 0.3794, 0.5289, 0.8045], ["Hf", 0.8065, 0.9454, 0.8047], ["O", 0.4602, 0.4606, 0.9638], ["O", 0.9083, 0.7057, 0.703], ["O", 0.2646, 0.9015, 0.8497], ["O", 0.5875, 0.2714, 0.8576], ["O", 0.5048, 0.3592, 0.6977], ["O", 0.8379, 0.1748, 0.9605], ["O", 0.154, 0.1826, 0.9156], ["O", 0.4672, 0.961, 0.6479], ["O", 0.5597, 0.0148, 0.8583], ["O", 0.5256, 0.5781, 0.7409], ["O", 0.3888, 0.0142, 0.7104], ["O", 0.8722, 0.6739, 0.9625], ["O", 0.7625, 0.3614, 0.9082], ["Hf", 0.8579, 0.3023, 0.7707], ["O", 0.7768, 0.9326, 0.8494], ["Hf", 0.6853, 0.7757, 0.7208], ["O", 0.3627, 0.2733, 0.8037], ["O", 0.7631, 0.076, 0.911], ["O", 0.0312, 0.4345, 0.7936], ["Hf", 0.2864, 0.9007, 0.6723], ["O", 0.6731, 0.3129, 0.963], ["Ga", 0.7893, 0.538, 0.8136], ["O", 0.1277, 0.8359, 0.6442], ["O", 0.307, 0.5078, 0.9208], ["Hf", 0.8272, 0.7865, 0.9321], ["O", 0.5224, 0.5037, 0.6436], ["O", 0.9368, 0.1993, 0.7504], ["O", 0.2356, 0.9881, 0.9], ["O", 0.0037, 0.9984, 0.8031], ["O", 0.7821, 0.1541, 0.6403], ["O", 0.1439, 0.2883, 0.8071], ["Hf", 0.6761, 0.7055, 0.8606], ["Hf", 0.0201, 0.3755, 0.8694], ["O", 0.7463, 0.5635, 0.8506], ["Hf", 0.5506, 0.2211, 0.715], ["O", 0.4963, 0.1156, 0.8092], ["O", 0.1817, 0.2412, 0.6967], ["O", 0.6974, 0.3672, 0.645], ["Ga", 0.212, 0.4475, 0.7814], ["Hf", 0.3422, 0.3352, 0.9342], ["O", 0.1889, 0.8356, 0.9616], ["O", 0.1457, 0.3157, 0.9611], ["O", 0.1212, 0.7638, 0.7413], ["O", 0.6583, 0.2501, 0.7519], ["Hf", 0.6602, 0.9991, 0.67], ["Ga", 0.6866, 0.9816, 0.8776], ["O", 0.6308, 0.4874, 0.7895], ["O", 0.7827, 0.4401, 0.6955], ["O", 0.2302, 0.4937, 0.8575], ["Hf", 0.9885, 0.5898, 0.7123], ["O", 0.0031, 0.4698, 0.6437], ["Hf", 0.103, 0.0624, 0.8784], ["O", 0.5889, 0.8611, 0.7031], ["Hf", 0.5585, 0.6179, 0.7837], ["Ga", 0.0293, 0.6781, 0.9467], ["O", 0.9561, 0.6826, 0.8021], ["Hf", 0.5232, 0.265, 0.7842], ["Hf", 0.1785, 0.1624, 0.7802], ["O", 0.3152, 0.1475, 0.6463], ["O", 0.5708, 0.7866, 0.8852], ["Hf", 0.9888, 0.1315, 0.716], ["O", 0.1698, 0.3409, 0.6442], ["O", 0.7701, 0.1089, 0.7995], ["O", 0.0195, 0.5577, 0.867], ["O", 0.4757, 0.349, 0.9058], ["O", 0.9249, 0.4914, 0.75], ["O", 0.715, 0.6448, 0.9011], ["O", 0.2954, 0.177, 0.8576], ["Hf", 0.9555, 0.1256, 0.9317], ["O", 0.8532, 0.1453, 0.6897], ["O", 0.2196, 0.7725, 0.8035], ["Hf", 0.1173, 0.7558, 0.8787], ["O", 0.8403, 0.2324, 0.8563], ["O", 0.0109, 0.332, 0.9117], ["O", 0.3504, 0.652, 0.6433], ["O", 0.6437, 0.8302, 0.6456], ["O", 0.6873, 0.7334, 0.8164], ["O", 0.353, 0.5344, 0.6905], ["Hf", 0.2174, 0.9728, 0.7363], ["Hf", 0.4114, 0.0798, 0.8684], ["O", 0.0177, 0.4249, 0.6968], ["O", 0.4988, 0.098, 0.9094], ["O", 0.5041, 0.0169, 0.9599], ["O", 0.6376, 0.1599, 0.6861], ["O", 0.0963, 0.2278, 0.8616], ["O", 0.0894, 0.0527, 0.7423], ["O", 0.2713, 0.7335, 0.898], ["O", 0.2441, 0.3383, 0.7531], ["O", 0.1479, 0.9469, 0.6934], ["O", 0.3951, 0.2003, 0.7471], ["Ga", 0.673, 0.5006, 0.668], ["O", 0.0281, 0.8699, 0.8567], ["Hf", 0.292, 0.3538, 0.8386], ["Hf", 0.122, 0.8703, 0.8157], ["Hf", 0.3725, 0.4073, 0.7178], ["O", 0.2207, 0.9987, 0.7818], ["O", 0.0555, 0.5345, 0.96], ["O", 0.9956, 0.7362, 0.9133], ["Hf", 0.8356, 0.3186, 0.6702], ["Ga", 0.1337, 0.4486, 0.9385], ["O", 0.2465, 0.5959, 0.7585], ["Ga", 0.5089, 0.6469, 0.6619], ["O", 0.9166, 0.9568, 0.9047], ["O", 0.189, 0.6985, 0.6863], ["O", 0.7519, 0.3545, 0.8047], ["O", 0.6924, 0.7966, 0.9581]]}, "structure_after_r2scan": {"lattice_angstrom": [[9.567, 5.524, 0.0], [-9.567, 5.524, 0.0], [0.0, 0.0, 46.368]], "sites_fractional": [["Ga", 0.9968, 0.4978, 0.6043], ["Ga", 0.1577, 0.8327, 0.6047], ["Ga", 0.9995, 0.0047, 0.6056], ["Ga", 0.1649, 0.3366, 0.6037], ["Ga", 0.3359, 0.6684, 0.6038], ["Ga", 0.3325, 0.1653, 0.6065], ["Ga", 0.4992, 0.4975, 0.6042], ["Ga", 0.6638, 0.8329, 0.6052], ["Ga", 0.494, 0.9971, 0.6067], ["Ga", 0.666, 0.3353, 0.6057], ["Ga", 0.8303, 0.6664, 0.6056], ["Ga", 0.8261, 0.1658, 0.6025], ["N", 0.1656, 0.6675, 0.5921], ["N", 0.3291, 0.9975, 0.592], ["N", 0.1666, 0.1688, 0.5915], ["N", 0.3336, 0.5006, 0.5904], ["N", 0.4997, 0.8361, 0.591], ["N", 0.4978, 0.3307, 0.5914], ["N", 0.6652, 0.6679, 0.5911], ["N", 0.831, 0.9992, 0.5916], ["N", 0.6564, 0.1649, 0.5907], ["N", 0.8335, 0.5025, 0.5909], ["N", 0.994, 0.8355, 0.5912], ["N", 0.9963, 0.3313, 0.5902], ["Ga", 0.1666, 0.6669, 0.5495], ["Ga", 0.3335, 0.0001, 0.5498], ["Ga", 0.167, 0.1667, 0.5495], ["Ga", 0.3338, 0.5, 0.5488], ["Ga", 0.5004, 0.8345, 0.5492], ["Ga", 0.4997, 0.3325, 0.5495], ["Ga", 0.6669, 0.6671, 0.5493], ["Ga", 0.8332, 0.9993, 0.5493], ["Ga", 0.6641, 0.1664, 0.5491], ["Ga", 0.8332, 0.5004, 0.5492], ["Ga", 0.9987, 0.8335, 0.5493], ["Ga", 0.9998, 0.3332, 0.5486], ["N", 0.0, 0.5, 0.5353], ["N", 0.1667, 0.8333, 0.5353], ["N", 0.0, 0.0, 0.5353], ["N", 0.1667, 0.3333, 0.5353], ["N", 0.3333, 0.6667, 0.5353], ["N", 0.3333, 0.1667, 0.5353], ["N", 0.5, 0.5, 0.5353], ["N", 0.6667, 0.8333, 0.5353], ["N", 0.5, 0.0, 0.5353], ["N", 0.6667, 0.3333, 0.5353], ["N", 0.8333, 0.6667, 0.5353], ["N", 0.8333, 0.1667, 0.5353], ["Ga", 0.0, 0.5, 0.4931], ["Ga", 0.1667, 0.8333, 0.4931], ["Ga", 0.0, 0.0, 0.4931], ["Ga", 0.1667, 0.3333, 0.4931], ["Ga", 0.3333, 0.6667, 0.4931], ["Ga", 0.3333, 0.1667, 0.4931], ["Ga", 0.5, 0.5, 0.4931], ["Ga", 0.6667, 0.8333, 0.4931], ["Ga", 0.5, 0.0, 0.4931], ["Ga", 0.6667, 0.3333, 0.4931], ["Ga", 0.8333, 0.6667, 0.4931], ["Ga", 0.8333, 0.1667, 0.4931], ["N", 0.1667, 0.6667, 0.4793], ["N", 0.3333, 1.0, 0.4793], ["N", 0.1667, 0.1667, 0.4793], ["N", 0.3333, 0.5, 0.4793], ["N", 0.5, 0.8333, 0.4793], ["N", 0.5, 0.3333, 0.4793], ["N", 0.6667, 0.6667, 0.4793], ["N", 0.8333, 1.0, 0.4793], ["N", 0.6667, 0.1667, 0.4793], ["N", 0.8333, 0.5, 0.4793], ["N", 0.0, 0.8333, 0.4793], ["N", 1.0, 0.3333, 0.4793], ["Ga", 0.1667, 0.6667, 0.4371], ["Ga", 0.3333, 1.0, 0.4371], ["Ga", 0.1667, 0.1667, 0.4371], ["Ga", 0.3333, 0.5, 0.4371], ["Ga", 0.5, 0.8333, 0.4371], ["Ga", 0.5, 0.3333, 0.4371], ["Ga", 0.6667, 0.6667, 0.4371], ["Ga", 0.8333, 1.0, 0.4371], ["Ga", 0.6667, 0.1667, 0.4371], ["Ga", 0.8333, 0.5, 0.4371], ["Ga", 0.0, 0.8333, 0.4371], ["Ga", 1.0, 0.3333, 0.4371], ["N", 0.0, 0.5, 0.4233], ["N", 0.1667, 0.8333, 0.4233], ["N", 0.0, 0.0, 0.4233], ["N", 0.1667, 0.3333, 0.4233], ["N", 0.3333, 0.6667, 0.4233], ["N", 0.3333, 0.1667, 0.4233], ["N", 0.5, 0.5, 0.4233], ["N", 0.6667, 0.8333, 0.4233], ["N", 0.5, 0.0, 0.4233], ["N", 0.6667, 0.3333, 0.4233], ["N", 0.8333, 0.6667, 0.4233], ["N", 0.8333, 0.1667, 0.4233], ["Ga", 0.0, 0.5, 0.3811], ["Ga", 0.1667, 0.8333, 0.3811], ["Ga", 0.0, 0.0, 0.3811], ["Ga", 0.1667, 0.3333, 0.3811], ["Ga", 0.3333, 0.6667, 0.3811], ["Ga", 0.3333, 0.1667, 0.3811], ["Ga", 0.5, 0.5, 0.3811], ["Ga", 0.6667, 0.8333, 0.3811], ["Ga", 0.5, 0.0, 0.3811], ["Ga", 0.6667, 0.3333, 0.3811], ["Ga", 0.8333, 0.6667, 0.3811], ["Ga", 0.8333, 0.1667, 0.3811], ["N", 0.1667, 0.6667, 0.3673], ["N", 0.3333, 1.0, 0.3673], ["N", 0.1667, 0.1667, 0.3673], ["N", 0.3333, 0.5, 0.3673], ["N", 0.5, 0.8333, 0.3673], ["N", 0.5, 0.3333, 0.3673], ["N", 0.6667, 0.6667, 0.3673], ["N", 0.8333, 1.0, 0.3673], ["N", 0.6667, 0.1667, 0.3673], ["N", 0.8333, 0.5, 0.3673], ["N", 0.0, 0.8333, 0.3673], ["N", 1.0, 0.3333, 0.3673], ["H", 0.3333, 1.0, 0.3453], ["H", 0.1667, 0.1667, 0.3453], ["H", 0.3333, 0.5, 0.3453], ["H", 0.5, 0.8333, 0.3453], ["H", 0.6667, 0.6667, 0.3453], ["H", 0.6667, 0.1667, 0.3453], ["H", 0.8333, 0.5, 0.3453], ["H", 0.0, 0.8333, 0.3453], ["H", 1.0, 0.3333, 0.3453], ["Ga", 0.0041, 0.4986, 0.0007], ["Ga", 0.1725, 0.8387, 0.0019], ["Ga", 0.999, 0.9991, 0.9984], ["Ga", 0.1661, 0.3306, 0.0007], ["Ga", 0.3371, 0.6679, 0.0072], ["Ga", 0.3383, 0.1705, 0.9996], ["Ga", 0.5027, 0.498, 0.0004], ["Ga", 0.6746, 0.8295, 0.9958], ["Ga", 0.5066, 0.0045, 0.9991], ["Ga", 0.6686, 0.3314, 0.0003], ["Ga", 0.8365, 0.6656, 0.0014], ["Ga", 0.8334, 0.1661, 0.9998], ["N", 0.1692, 0.6686, 0.0147], ["N", 0.3391, 0.0037, 0.0139], ["N", 0.1683, 0.1651, 0.0132], ["N", 0.3326, 0.4989, 0.0145], ["N", 0.5074, 0.8345, 0.0119], ["N", 0.5026, 0.3322, 0.0147], ["N", 0.6689, 0.6645, 0.0138], ["N", 0.8327, 0.9981, 0.0132], ["N", 0.6694, 0.1649, 0.0149], ["N", 0.839, 0.4997, 0.0139], ["N", 0.004, 0.8361, 0.014], ["N", 0.0014, 0.3334, 0.0141], ["Ga", 0.1653, 0.6667, 0.0571], ["Ga", 0.3349, 0.0016, 0.0559], ["Ga", 0.1665, 0.1654, 0.0555], ["Ga", 0.3331, 0.498, 0.0568], ["Ga", 0.5042, 0.8364, 0.0557], ["Ga", 0.5003, 0.3327, 0.056], ["Ga", 0.6669, 0.6669, 0.0556], ["Ga", 0.8331, 0.9996, 0.0551], ["Ga", 0.6674, 0.1667, 0.056], ["Ga", 0.8335, 0.4996, 0.056], ["Ga", 0.0002, 0.8345, 0.0559], ["Ga", 0.9995, 0.3328, 0.0561], ["N", 0.0, 0.5, 0.0698], ["N", 0.1667, 0.8333, 0.0698], ["N", 0.0, 0.0, 0.0698], ["N", 0.1667, 0.3333, 0.0698], ["N", 0.3333, 0.6667, 0.0698], ["N", 0.3333, 0.1667, 0.0698], ["N", 0.5, 0.5, 0.0698], ["N", 0.6667, 0.8333, 0.0698], ["N", 0.5, 0.0, 0.0698], ["N", 0.6667, 0.3333, 0.0698], ["N", 0.8333, 0.6667, 0.0698], ["N", 0.8333, 0.1667, 0.0698], ["Ga", 0.0, 0.5, 0.112], ["Ga", 0.1667, 0.8333, 0.112], ["Ga", 0.0, 0.0, 0.112], ["Ga", 0.1667, 0.3333, 0.112], ["Ga", 0.3333, 0.6667, 0.112], ["Ga", 0.3333, 0.1667, 0.112], ["Ga", 0.5, 0.5, 0.112], ["Ga", 0.6667, 0.8333, 0.112], ["Ga", 0.5, 0.0, 0.112], ["Ga", 0.6667, 0.3333, 0.112], ["Ga", 0.8333, 0.6667, 0.112], ["Ga", 0.8333, 0.1667, 0.112], ["N", 0.1667, 0.6667, 0.1258], ["N", 0.3333, 1.0, 0.1258], ["N", 0.1667, 0.1667, 0.1258], ["N", 0.3333, 0.5, 0.1258], ["N", 0.5, 0.8333, 0.1258], ["N", 0.5, 0.3333, 0.1258], ["N", 0.6667, 0.6667, 0.1258], ["N", 0.8333, 1.0, 0.1258], ["N", 0.6667, 0.1667, 0.1258], ["N", 0.8333, 0.5, 0.1258], ["N", 0.0, 0.8333, 0.1258], ["N", 1.0, 0.3333, 0.1258], ["Ga", 0.1667, 0.6667, 0.168], ["Ga", 0.3333, 1.0, 0.168], ["Ga", 0.1667, 0.1667, 0.168], ["Ga", 0.3333, 0.5, 0.168], ["Ga", 0.5, 0.8333, 0.168], ["Ga", 0.5, 0.3333, 0.168], ["Ga", 0.6667, 0.6667, 0.168], ["Ga", 0.8333, 1.0, 0.168], ["Ga", 0.6667, 0.1667, 0.168], ["Ga", 0.8333, 0.5, 0.168], ["Ga", 0.0, 0.8333, 0.168], ["Ga", 1.0, 0.3333, 0.168], ["N", 0.0, 0.5, 0.1818], ["N", 0.1667, 0.8333, 0.1818], ["N", 0.0, 0.0, 0.1818], ["N", 0.1667, 0.3333, 0.1818], ["N", 0.3333, 0.6667, 0.1818], ["N", 0.3333, 0.1667, 0.1818], ["N", 0.5, 0.5, 0.1818], ["N", 0.6667, 0.8333, 0.1818], ["N", 0.5, 0.0, 0.1818], ["N", 0.6667, 0.3333, 0.1818], ["N", 0.8333, 0.6667, 0.1818], ["N", 0.8333, 0.1667, 0.1818], ["Ga", 0.0, 0.5, 0.2241], ["Ga", 0.1667, 0.8333, 0.2241], ["Ga", 0.0, 0.0, 0.2241], ["Ga", 0.1667, 0.3333, 0.2241], ["Ga", 0.3333, 0.6667, 0.2241], ["Ga", 0.3333, 0.1667, 0.2241], ["Ga", 0.5, 0.5, 0.2241], ["Ga", 0.6667, 0.8333, 0.2241], ["Ga", 0.5, 0.0, 0.2241], ["Ga", 0.6667, 0.3333, 0.2241], ["Ga", 0.8333, 0.6667, 0.2241], ["Ga", 0.8333, 0.1667, 0.2241], ["N", 0.1667, 0.6667, 0.2379], ["N", 0.3333, 1.0, 0.2379], ["N", 0.1667, 0.1667, 0.2379], ["N", 0.3333, 0.5, 0.2379], ["N", 0.5, 0.8333, 0.2379], ["N", 0.5, 0.3333, 0.2379], ["N", 0.6667, 0.6667, 0.2379], ["N", 0.8333, 1.0, 0.2379], ["N", 0.6667, 0.1667, 0.2379], ["N", 0.8333, 0.5, 0.2379], ["N", 0.0, 0.8333, 0.2379], ["N", 1.0, 0.3333, 0.2379], ["H", 0.3333, 1.0, 0.2599], ["H", 0.1667, 0.1667, 0.2599], ["H", 0.3333, 0.5, 0.2599], ["H", 0.5, 0.8333, 0.2599], ["H", 0.6667, 0.6667, 0.2599], ["H", 0.6667, 0.1667, 0.2599], ["H", 0.8333, 0.5, 0.2599], ["H", 0.0, 0.8333, 0.2599], ["H", 1.0, 0.3333, 0.2599], ["Hf", 0.1814, 0.5167, 0.669], ["O", 0.9729, 0.9907, 0.9592], ["Hf", 0.6597, 0.4335, 0.886], ["O", 0.4795, 0.5433, 0.8606], ["Hf", 0.9573, 0.8426, 0.6718], ["O", 0.8716, 0.9276, 0.7029], ["O", 0.0119, 0.0254, 0.6465], ["Ga", 0.1827, 0.1896, 0.6585], ["O", 0.3294, 0.1602, 0.9587], ["O", 0.7032, 0.8271, 0.7654], ["O", 0.8297, 0.6743, 0.6457], ["O", 0.6471, 0.6479, 0.6875], ["Hf", 0.3379, 0.0073, 0.9376], ["Hf", 0.6871, 0.1969, 0.933], ["Hf", 0.1052, 0.6339, 0.7755], ["Hf", 0.3691, 0.634, 0.8857], ["Hf", 0.6775, 0.1784, 0.8303], ["O", 0.3778, 0.5287, 0.8041], ["Hf", 0.8012, 0.947, 0.804], ["O", 0.4612, 0.463, 0.9634], ["O", 0.9112, 0.7137, 0.7042], ["O", 0.2661, 0.9036, 0.8499], ["O", 0.5866, 0.2747, 0.8575], ["O", 0.5039, 0.3589, 0.6982], ["O", 0.838, 0.1768, 0.9604], ["O", 0.1535, 0.1848, 0.9154], ["O", 0.4654, 0.9629, 0.6478], ["O", 0.5606, 0.0193, 0.8584], ["O", 0.5246, 0.5792, 0.7406], ["O", 0.3845, 0.0114, 0.7107], ["O", 0.8713, 0.6742, 0.9624], ["O", 0.7624, 0.3647, 0.9076], ["Hf", 0.8542, 0.3034, 0.7703], ["O", 0.7749, 0.9355, 0.8489], ["Hf", 0.6852, 0.7776, 0.7207], ["O", 0.3594, 0.2731, 0.8036], ["O", 0.7647, 0.0809, 0.9103], ["O", 0.0271, 0.4336, 0.7932], ["Hf", 0.2848, 0.9006, 0.6725], ["O", 0.6721, 0.3151, 0.9625], ["Ga", 0.7863, 0.5409, 0.8129], ["O", 0.1282, 0.8379, 0.644], ["O", 0.3068, 0.5086, 0.9205], ["Hf", 0.8271, 0.7876, 0.9316], ["O", 0.5227, 0.5065, 0.6434], ["O", 0.9336, 0.2012, 0.7501], ["O", 0.2358, 0.9911, 0.9], ["O", 0.9968, 0.0001, 0.8026], ["O", 0.7807, 0.1553, 0.6403], ["O", 0.1426, 0.2905, 0.8073], ["Hf", 0.676, 0.7092, 0.8601], ["Hf", 0.0209, 0.3798, 0.8694], ["O", 0.7441, 0.5662, 0.8499], ["Hf", 0.5435, 0.2164, 0.7154], ["O", 0.4942, 0.1174, 0.8093], ["O", 0.1806, 0.2442, 0.6965], ["O", 0.6963, 0.3685, 0.6445], ["Ga", 0.2092, 0.4472, 0.7813], ["Hf", 0.3417, 0.3363, 0.934], ["O", 0.1892, 0.8358, 0.9616], ["O", 0.1464, 0.3178, 0.9611], ["O", 0.1216, 0.7641, 0.7415], ["O", 0.6546, 0.2508, 0.7517], ["Hf", 0.6595, 0.0019, 0.6704], ["Ga", 0.6864, 0.9837, 0.8774], ["O", 0.6274, 0.49, 0.7889], ["O", 0.7886, 0.4509, 0.694], ["O", 0.2305, 0.4984, 0.8576], ["Hf", 0.9883, 0.5929, 0.7123], ["O", 0.0038, 0.4699, 0.6434], ["Hf", 0.103, 0.0657, 0.8781], ["O", 0.588, 0.8621, 0.7031], ["Hf", 0.5564, 0.6215, 0.7833], ["Ga", 0.0287, 0.6792, 0.9467], ["O", 0.9528, 0.6849, 0.8011], ["Hf", 0.5203, 0.2666, 0.7843], ["Hf", 0.1733, 0.1619, 0.7803], ["O", 0.315, 0.1501, 0.6461], ["O", 0.5709, 0.7896, 0.8851], ["Hf", 0.9881, 0.1354, 0.716], ["O", 0.1707, 0.3426, 0.6439], ["O", 0.7641, 0.1098, 0.799], ["O", 0.0214, 0.5634, 0.8672], ["O", 0.4744, 0.3522, 0.9053], ["O", 0.9228, 0.4915, 0.7495], ["O", 0.717, 0.6477, 0.9006], ["O", 0.2936, 0.1777, 0.8571], ["Hf", 0.9548, 0.1268, 0.9314], ["O", 0.8515, 0.1486, 0.6898], ["O", 0.2167, 0.77, 0.8041], ["Hf", 0.1196, 0.7607, 0.8792], ["O", 0.8427, 0.2398, 0.8553], ["O", 0.0097, 0.3341, 0.9118], ["O", 0.349, 0.6533, 0.6434], ["O", 0.6429, 0.8328, 0.6455], ["O", 0.6844, 0.7351, 0.816], ["O", 0.3538, 0.5343, 0.6906], ["Hf", 0.2127, 0.9722, 0.7363], ["Hf", 0.4116, 0.0833, 0.8683], ["O", 0.0172, 0.4262, 0.6968], ["O", 0.4996, 0.1018, 0.9094], ["O", 0.5039, 0.0166, 0.9597], ["O", 0.6361, 0.1634, 0.6861], ["O", 0.096, 0.2318, 0.8619], ["O", 0.0865, 0.0544, 0.7419], ["O", 0.2727, 0.7375, 0.8988], ["O", 0.2393, 0.338, 0.7528], ["O", 0.1478, 0.9504, 0.6931], ["O", 0.3896, 0.199, 0.7473], ["Ga", 0.6744, 0.5044, 0.6675], ["O", 0.0284, 0.872, 0.8567], ["Hf", 0.2918, 0.3569, 0.8384], ["Hf", 0.1222, 0.8697, 0.8157], ["Hf", 0.3717, 0.4074, 0.7182], ["O", 0.215, 0.9977, 0.7817], ["O", 0.0562, 0.5358, 0.96], ["O", 0.9968, 0.7414, 0.9137], ["Hf", 0.8355, 0.3213, 0.6703], ["Ga", 0.1344, 0.4501, 0.9383], ["O", 0.245, 0.5965, 0.7586], ["Ga", 0.5087, 0.6491, 0.6621], ["O", 0.9147, 0.9579, 0.9045], ["O", 0.1858, 0.6983, 0.6859], ["O", 0.7477, 0.3566, 0.8045], ["O", 0.6927, 0.8, 0.9578]]}, "definitions": "The barrier for holes is the channel's valence edge less the insulator's, and that for electrons is the insulator's conduction edge less the channel's. By our own rule, the glass's valence edge passes over one filled level for every 20 anions, which in oxides usually puts it 0.2 to 0.7 eV under the highest, and with nitrogen can put it further. Its conduction edge passes over up to as many empty levels that are spread over fewer than ten atoms.", "run_times": ["r²SCAN and HSE06 on the channel's crystal (4 atoms): 11 s on 16 vCPUs (Intel Xeon).", "melt, quench and vibrations of the glass with PET-MAD, 6 runs (116 atoms): 2,748 to 3,529 s each on 4 vCPUs (AMD EPYC).", "r²SCAN relaxation of the glass in the DFT code, 6 runs (116 atoms): 183 to 1,103 s each on 16 vCPUs (AMD EPYC).", "levels of the glass in the DFT code, once with HSE06 and twice with dielectric-dependent PBE0, 6 runs (116 atoms): 951 to 1,694 s each on 16 vCPUs (AMD EPYC).", "melt and quench of the insulator on the channel with PET-MAD, 10 runs (293 atoms): 785 to 4,242 s each on 16 vCPUs (AMD EPYC, Intel Xeon).", "r²SCAN relaxation of the stack in the DFT code, 10 runs (383 atoms): 478 to 972 s each on 16 vCPUs (AMD EPYC)."]}